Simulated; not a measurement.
{"formula": "Rb2NaHfOF5", "space_group": "I4mm", "property": "relaxed structure and formation energy", "method": {"name": "r²SCAN", "program": "dft", "known_error": "On oxides and halides in our tests, it missed measured formation enthalpies by 0.07 eV per atom and volumes by 1% on average. Its competing phases and elements may have used any of our builds. Put on one zero, their energies agreed within 0.13 meV per atom in nine of ten, but about one magnetic run in fifty ended in another state."}, "notes": ["A learned potential took the relaxation's first steps, and DFT finished it. No distortion of lower symmetry was looked for, except any that an order of spins or orbitals brings, so the crystal may be unstable against one.", "The values with spin–orbit coupling rest on a further run, with no atom moved. All the others leave it out.", "The hull is built from a list of measured and predicted phases of these elements, in the same method. Most of those were relaxed by a learned potential and then loosely by DFT, which in a few left the potential's cell as it was.", "In our tests the cohesive energies of 22 transition metals missed by 0.4 eV per atom on average, and a compound carries its elements' errors in proportion.", "A label such as F1 counts that element's sites, in the structure's order.", "Our list of phases has no other structure of this formula, so none was compared.", "The gap of a halide in r²SCAN is typically 25 to 35% too narrow, by our tests."], "structure": {"cell": {"a": 6.106, "c": 8.764}, "sites": [["Rb", "4b", 0, 0.5, 0], ["Na", "2a", 0, 0, 0.238], ["Hf", "2a", 0, 0, 0.7627], ["O", "2a", 0, 0, 0.975], ["F", "2a", 0, 0, 0.5114], ["F", "8c", 0.2356, 0.2356, 0.7387]], "relaxed_in": "r²SCAN", "before_relaxation": {"source": "a calculated one from the Alexandria database", "space_group": "I4mm", "cell": {"a": 6.202, "c": 8.935}, "sites": [["Rb", "4b", 0, 0.5, 0], ["Na", "2a", 0, 0, 0.2348], ["Hf", "2a", 0, 0, 0.7625], ["O", "2a", 0, 0, 0.9724], ["F", "2a", 0, 0, 0.5146], ["F", "8c", 0.2332, 0.2332, 0.7392]]}}, "values": {"formation_energy_eV_per_atom": -3.385, "energy_above_hull_meV_per_atom": 17, "cohesive_energy_eV_per_atom": 5.0, "band_gap_eV": 5.68, "gap_is_direct": true, "least_direct_gap_eV": 5.68, "density_g_per_cm3": 4.91, "volume_Å3_per_atom": 16.34, "magnetic_order": "none", "formation_energy_with_spin_orbit_eV_per_atom": -3.384, "band_gap_with_spin_orbit_eV": 5.65, "least_direct_gap_with_spin_orbit_eV": 5.65, "dimensions_of_bonding": 3, "is_polar": true, "nearest_neighbours_Å": {"Hf–O": 1.86, "Hf–F": 2.05, "Na–F": 2.28, "Rb–F": 3.01}, "neighbours": {"Rb": "10 F (4 at 3.01, 2 at 3.05 and 4 at 3.15 Å) and 2 O at 3.06 Å [RbF₁₀O₂ cuboctahedron]", "Na": "5 F (4 at 2.28 and 1 at 2.40 Å) and 1 O at 2.31 Å [NaF₅O octahedron]", "Hf": "1 O at 1.86 Å and 5 F (4 at 2.05 and 1 at 2.20 Å) [HfOF₅ octahedron, uneven bonds, angles 84 to 96°]", "O": "1 Hf at 1.86 Å, 1 Na at 2.31 Å and 4 Rb at 3.06 Å", "F1": "1 Hf at 2.20 Å, 1 Na at 2.40 Å and 4 Rb at 3.05 Å", "F2": "1 Hf at 2.05 Å, 1 Na at 2.28 Å and 4 Rb (2 at 3.01 and 2 at 3.15 Å)"}, "shortest_distances_of_other_pairs_Å": {"Rb–Hf": 3.69, "Rb–Na": 3.7}, "lowest_mixture_of_other_formulas": [{"formula": "Rb3HfF7", "space_group": "Cm", "share_of_atoms": 0.55, "formation_energy_eV_per_atom": -3.553, "structure_is_by_analogy": true}, {"formula": "NaF", "space_group": "Fm-3m", "share_of_atoms": 0.2, "formation_energy_eV_per_atom": -2.951, "structure_is_from": "the Materials Project"}, {"formula": "HfO2", "space_group": "P2_1/c", "share_of_atoms": 0.15, "formation_energy_eV_per_atom": -3.802, "structure_is_from": "the Materials Project"}, {"formula": "RbF", "space_group": "Fm-3m", "share_of_atoms": 0.1, "formation_energy_eV_per_atom": -2.87, "structure_is_from": "the Materials Project"}], "energy_above_that_mixture_meV_per_atom": 17}, "notes_on_the_results": {"notes": ["Through its 1 O and 5 F, Na shares corners with 6 Hf. Through its 1 O and 5 F, Hf shares corners with 6 Na. That count leaves out Rb.", "The formation energy is relative to bcc Rb, bcc Na, hcp Hf, O₂ molecules and F₂ molecules.", "No moments survive from a start with parallel spins.", "The band gap is direct, at Γ."]}, "run_times": {"relaxation_and_ground_state": ["The learned potential PET-MAD, first guess at the structure, which DFT may not use (10 atoms): 9 s on 4 vCPUs (Intel Xeon).", "r²SCAN single point, 3 runs (10 atoms): from 8 s (75 k-points) to 17 s (6×6×6 k-mesh) on 4 vCPUs (Intel Xeon), summing to 39 s.", "r²SCAN relaxation (10 atoms, 75 k-points, 5 steps): 17 s on 4 vCPUs (Intel Xeon).", "r²SCAN single point with band energies, 2 runs (10 atoms, 75 k-points): 10 s (bands at 3 k-points) and 17 s (bands at 59 k-points) on 4 vCPUs (Intel Xeon).", "r²SCAN+SOC single point with band energies (10 atoms, 75 k-points, bands at 8 k-points): 25 s on 4 vCPUs (Intel Xeon).", "Together these used 7.8 vCPU-minutes."]}}